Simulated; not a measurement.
{"formula": "Zr6Sn2O", "space_group": "P4/mnc", "property": "plasma frequency and Fermi velocity", "method": {"name": "r²SCAN", "program": "The DFT code and BoltzTraP2 26.3.1", "known_error": "In our tests on 28 metals, its plasma frequencies missed the measured ones by 13% in the median and were mostly too high, most of all in the magnets Fe and FeSn, at 1.7 and 2.6 times the measured."}, "notes": ["BoltzTraP2 interpolated the bands from 952 irreducible k-points. The sums over the Fermi surface are at 300 K, without spin–orbit coupling. The plasma frequency is Drude's, unscreened. All electrons are taken to have one mean free path λ, which isn't calculated. Correlations that make electrons heavier are left out."], "structure": {"cell": {"a": 6.134, "c": 9.603}, "sites": [["Zr", "4e", 0, 0, 0.249], ["Zr", "8h", 0.2241, 0.2894, 0], ["Sn", "4d", 0, 0.5, 0.25], ["O", "2a", 0, 0, 0]], "relaxed_in": "r²SCAN", "starting_structure": "a calculated one from the Alexandria database"}, "values": {"plasma_frequency_eV": 2.25, "rms_fermi_velocity_1e5_m_per_s": 2.6, "resistivity_times_mean_free_path_1e-16_ohm_m2": 27.4, "lowest_plasma_frequency_eV": 2.19, "highest_plasma_frequency_eV": 2.37, "resistivity_times_mean_free_path_along_best_axis_1e-16_ohm_m2": 25.0, "resistivity_times_mean_free_path_along_worst_axis_1e-16_ohm_m2": 28.8}, "ground_state": {"method": "r²SCAN", "program": "dft", "energy_above_hull_meV_per_atom": 120, "magnetic_order": "none"}, "notes_on_the_results": {"notes": ["The plasma frequency is 2.19 eV in the ab plane and 2.37 along c, with a root mean square of 2.25. On their own k-mesh, these sums have 0.58 states per eV and atom at the Fermi level.", "The resistivity times λ is 28.8 × 10⁻¹⁶ Ω m² in the ab plane and 25.0 along c, with a harmonic mean of 27.4."]}, "run_times": {"this_property": ["r²SCAN single point with band energies, 9 runs (18 atoms, 128 k-points): from 12 s (bands at 30 k-points) to 67 s (bands at 952 k-points) on 16 vCPUs (AMD EPYC), summing to 6.4 min.", "BoltzTraP2, band interpolation and Boltzmann transport, 5 runs (18 atoms, 11 bands): from 2 s (30 irreducible k-points) to 9 s (952 irreducible k-points) on 4 vCPUs (AMD EPYC), summing to 19 s.", "Together these used 1.7 vCPU-hours."]}}